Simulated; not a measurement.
{"formula": "TaV2Mo6", "space_group": "P-1", "property": "relaxed structure and formation energy", "method": {"name": "r²SCAN", "program": "dft", "known_error": "On alloys and other crystals with few anions or none in our tests, it missed measured formation enthalpies by 0.05 eV per atom and volumes by 1.5% on average. Its competing phases and elements may have used any of our builds. Put on one zero, their energies agreed within 0.13 meV per atom in nine of ten, but about one magnetic run in fifty ended in another state."}, "notes": ["A learned potential took the relaxation's first steps, and DFT finished it. No distortion of lower symmetry was looked for, except any that an order of spins or orbitals brings, so the crystal may be unstable against one.", "The values with spin–orbit coupling rest on a further run, with no atom moved. All the others leave it out.", "The hull is built from a list of measured and predicted phases of these elements, in the same method. Most of those were relaxed by a learned potential and then loosely by DFT, which in a few left the potential's cell as it was.", "In our tests the cohesive energies of 22 transition metals missed by 0.4 eV per atom on average, and a compound carries its elements' errors in proportion.", "The states at the Fermi level are averaged over about 0.1 eV.", "A label such as Mo1 counts that element's sites, in the structure's order.", "The formation energy is relative to bcc Ta, bcc V and bcc Mo.", "Our list of phases has no other structure of this formula, so none was compared."], "structure": {"cell": {"a": 2.74, "b": 6.762, "c": 7.66, "alpha": 100.87, "beta": 90.46, "gamma": 97.68}, "sites": [["Ta", "1a", 0, 0, 0], ["V", "2i", 0.3362, -0.0001, 0.6604], ["Mo", "2i", 0.1098, 0.3277, 0.5541], ["Mo", "2i", 0.2244, 0.6672, 0.1148], ["Mo", "2i", 0.4461, 0.3341, 0.2264]], "relaxed_in": "r²SCAN", "before_relaxation": {"source": "a calculated one from the Alexandria database", "space_group": "P-1", "cell": {"a": 2.741, "b": 6.815, "c": 7.715, "alpha": 100.94, "beta": 90.45, "gamma": 97.58}, "sites": [["Ta", "1a", 0, 0, 0], ["V", "2i", 0.3361, 0.0001, 0.6608], ["Mo", "2i", 0.1099, 0.3278, 0.5541], ["Mo", "2i", 0.2243, 0.6672, 0.1147], ["Mo", "2i", 0.4468, 0.334, 0.2265]]}}, "values": {"formation_energy_eV_per_atom": -0.08, "energy_above_hull_meV_per_atom": 67, "cohesive_energy_eV_per_atom": 5.76, "band_gap_eV": 0.0, "states_at_fermi_level_per_eV_per_atom": 0.53, "unenhanced_sommerfeld_coefficient_mJ_per_K2_per_mol_of_atoms": 1.26, "density_g_per_cm3": 10.33, "volume_Å3_per_atom": 15.34, "magnetic_order": "none", "formation_energy_with_spin_orbit_eV_per_atom": -0.081, "band_gap_with_spin_orbit_eV": 0.0, "states_at_fermi_level_with_spin_orbit_per_eV_per_atom": 0.53, "dimensions_of_bonding": 3, "is_polar": false, "nearest_neighbours_Å": {"V–V": 2.62, "V–Mo": 2.64, "Mo–Mo": 2.69, "Ta–Mo": 2.71}, "neighbours": {"Ta": "8 Mo (4 at 2.71, 2 at 3.14 and 2 at 3.15 Å), 2 Ta at 2.74 Å and 4 V (2 at 2.77 and 2 at 3.16 Å)", "V": "4 V (1 at 2.62, 2 at 2.74 and 1 at 3.06 Å), 8 Mo (4 at 2.64 to 2.70 and 4 at 3.08 to 3.15 Å) and 2 Ta at 2.77 and 3.16 Å", "Mo1": "4 V (2 at 2.64 to 2.65 and 2 at 3.08 to 3.09 Å) and 10 Mo (6 at 2.69 to 2.75 and 4 at 3.10 to 3.18 Å)", "Mo2": "10 Mo (6 at 2.69 to 2.77 and 4 at 3.10 to 3.18 Å), 2 V at 2.69 and 3.15 Å and 2 Ta at 2.71 and 3.14 Å", "Mo3": "10 Mo at 2.69 to 3.18 Å, 2 V at 2.70 and 3.15 Å and 2 Ta at 2.71 and 3.15 Å"}, "lowest_mixture_of_other_formulas": [{"formula": "VMo2", "space_group": "I4/mmm", "share_of_atoms": 0.667, "formation_energy_eV_per_atom": -0.131, "structure_is_from": "Alexandria"}, {"formula": "TaMo2", "space_group": "I4/mmm", "share_of_atoms": 0.333, "formation_energy_eV_per_atom": -0.182, "structure_is_from": "OQMD"}], "energy_above_that_mixture_meV_per_atom": 67}, "notes_on_the_results": {"notes": ["No lower state came from starting with parallel or opposed spins."]}, "run_times": {"relaxation_and_ground_state": ["The learned potential PET-OMat, first guess at the structure, which DFT may not use (9 atoms): 11 s on 4 vCPUs (AMD EPYC).", "r²SCAN single point (9 atoms, 72 k-points, spin-polarised): 26 s on 4 vCPUs (AMD EPYC).", "r²SCAN single point, 14 runs: from 8 s (9 atoms, 288 k-points, light settings) to 39 s (18 atoms, 160 k-points, spin-polarised, light settings) on 16 vCPUs (AMD EPYC), summing to 4.0 min.", "r²SCAN relaxation, 2 runs (9 atoms): 12 s (280 k-points, 5 steps) and 28 s (720 k-points, 4 steps) on 16 vCPUs (AMD EPYC).", "r²SCAN single point with band energies (9 atoms, 336 k-points, bands at 850 k-points): 23 s on 16 vCPUs (AMD EPYC).", "r²SCAN single point with density of states (9 atoms, 144 k-points, 1,152-point k-mesh for the density of states): 15 s on 16 vCPUs (AMD EPYC).", "r²SCAN+SOC single point with density of states (9 atoms, 144 k-points, 1,152-point k-mesh for the density of states): 57 s on 16 vCPUs (AMD EPYC).", "Together these used 1.7 vCPU-hours."]}}